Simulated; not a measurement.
{"title": "First ligand exchange, on hydroxylated monoclinic HfO₂(001), with 7.6 bridging OH per nm²: HfCp(NMe₂)₃ binds at O–H and loses NMe₂ as HNMe₂", "sort": "first ligand exchange", "process": "Steps of this sort occur in a precursor's half-cycle of atomic layer deposition. These molecules and this surface are one of many combinations that were calculated for comparison, and need not be a working process.", "equation": "O–H* + HfCp(NMe₂)₃ → O–Hf(C₅H₅)(NMe₂)₂* + HNMe₂", "notation": "A star marks what is bound to the surface. Cp is cyclopentadienyl and NMe₂ is dimethylamido.", "surface": "hydroxylated monoclinic HfO₂(001), with 7.6 bridging OH per nm²", "molecules": ["HfCp(NMe₂)₃, (cyclopentadienyl)tris(dimethylamido)hafnium", "HNMe₂, dimethylamine"], "series": [{"series": "on several surfaces: HfCp(NMe₂)₃ binds at X–H and loses NMe₂ as HNMe₂", "what_changes": "the surface", "here": "hydroxylated monoclinic HfO₂(001), with 7.6 bridging OH per nm²"}, {"series": "on hydroxylated monoclinic HfO₂(001), with 7.6 bridging OH per nm²: M(C₅H₅)(NMe₂)₃ binds at O–H and loses NMe₂ as HNMe₂", "what_changes": "the central atom M", "here": "Hf"}, {"series": "on hydroxylated monoclinic HfO₂(001), with 7.6 bridging OH per nm²: a precursor of Hf binds at O–H and loses NMe₂ as HNMe₂", "what_changes": "the rest of the precursor", "here": "HfCp(NMe₂)₃"}, {"series": "on hydroxylated monoclinic HfO₂(001), with 7.6 bridging OH per nm²: HfCp(NMe₂)₃ loses one NMe₂ after another, the first as it arrives from the gas", "what_changes": "the number of ligands already lost", "here": 0}], "method": {"slab": "The slab was cut from the bulk crystal, with 4 trilayers, of which the lowest is held. Water was split on it, at places that were sought with the learned potential PET-MAD and ranked in r²SCAN+rVV10. Its back has the same ending, which is held too. The cell has r²SCAN+rVV10's own lattice constants. For this record DFT relaxed all but the 36 held atoms of the slab's 120 (Hf₃₂H₁₆O₇₂), in a periodic cell of 10.18 by 10.37 Å at 90° (1.06 nm²) that is 30 Å high. Any DFT that went into making the slab beforehand, as for its lattice constants, was done in our DFT code, another plane-wave PAW code.", "dft": "Plane-wave PAW DFT in VASP 6.6.1, with a cutoff of 500 eV, the Γ point alone, Gaussian smearing of 0.01 eV and a dipole correction. Each gas is one molecule in a box, at the same cutoff. The PAW datasets are VASP's C_GW_new, H_GW, Hf_sv_GW, N_GW_new and O_GW_new, whose projectors are applied in real space on slabs. Structures were converged on r²SCAN+rVV10's own forces, to 0.03 eV/Å unless a doubt says otherwise, by our optimiser, in which a learned potential only chooses the next point, or for some of this step's minima by a preconditioned L-BFGS on DFT's forces alone. Each energy is then a single point from a fresh start, with its total moment held at a whole number. Where a closed shell on a slab had orbitals that polarise easily, or a narrow gap, a start with opposed moments was tried too, and a triplet if that won, if the gap was narrow or, in r²SCAN+rVV10, if one atom had filled and empty levels close together. A molecule with a small gap was tried at other total moments. Other methods began from r²SCAN+rVV10's moments, and on a slab kept an open shell's total. The lowest state is given, and that search can miss a lower one. The values in HSE06-D3(BJ), rev-vdW-DF2 and RPBE are such single points on r²SCAN+rVV10's structures, and not those methods' own minima or saddles. RPBE has no dispersion term, so can put a state that dispersion binds, as it does a large adsorbed molecule, far too high. Short launches in RPBE start each run, seed its spins, and print the charges of r²SCAN+rVV10's orbitals, which they then hold still. Their energies and forces, of which VASP can warn, aren't used.", "search": "Paths were searched with the potential PET-MAD (PET-MAD-S 1.6, learned from r²SCAN without spin), with D3(BJ) added. From 28 choices of reacting atoms it relaxed 403 poses with the bonds half made, tried to climb from 50 of them to saddles, and drove the bonds from 30 other starts, and found 61 paths, repeats included. The choices were of these sorts: at an OH bonded to two Hf, with that group's own hydrogen; at an OH bonded to two Hf, with the proton of a neighbour, an OH bonded to two Hf; at an O atom bonded to two Hf, with the proton of a neighbour, an OH bonded to two Hf; at an OH bonded to two Hf, with that group's own hydrogen, from a start that also touches an OH bonded to two Hf; at an OH bonded to two Hf, with that group's own hydrogen, from a start that also touches an O atom bonded to two Hf. A second learned potential made 187 further searches for saddles and relaxed 200 poses of the adsorbed gas. 5 of the lowest paths were then tried in DFT. The record gives one that runs downhill from the gas if there is one, and otherwise the lowest, preferring those without side reactions. Each saddle has a negative curvature in DFT, and was followed down on both sides. A lower path, or another reaction altogether, may exist. Any barrier between the gas and the path's start wasn't searched for in DFT.", "zero_point_terms": "They are harmonic, from the vibrations of 17 atoms at and around the reacting bonds, with all the others held. Each is for r²SCAN+rVV10's own states, and needn't suit a method whose value is between others. None is given for a value whose free molecule isn't wholly among those atoms. DFT's are from central differences of 0.03 Å, which soften the turning of an X–H, so that a free H₂'s or HF's reads up to about 200i cm⁻¹. "}, "known_errors": ["This sort of step missed our check against measurements. Against 4 measured apparent activation energies, of silanes with silica's OH and of water with Al–CH₃, with zero-point terms added, r²SCAN+rVV10 was off by 0.27 eV on average (31% of their mean size), and too low in 2. On the same structures the error was 0.26 eV (30%) in HSE06-D3(BJ), 0.28 eV (33%) in rev-vdW-DF2, 0.48 eV (56%) in RPBE. Of 5 differences over 0.3 eV between those cases, r²SCAN+rVV10 had the right sign in 3, and was off by 0.45 eV (55%) on average. One reference was measured in supercritical CO₂, and one is our slope through two measured rates. No barrier of a metal precursor, or on a nitride, was checked. As a rough test of energies, one molecule's ligand exchanges in r²SCAN+rVV10 released this share of a whole cycle's measured heat, which includes the film's condensation: 72% for Al₂O₃. These checks, and any counts of repeated searches, are from calculations in our DFT code, another code. On our DFT code's structures for 81 cases, VASP's barriers and energies differed from that code's by a mean 0.016 eV in r²SCAN+rVV10 (1.4% of their mean size), by 0.009 eV or less in HSE06-D3(BJ) and RPBE (under 1%), and by 0.031 eV in rev-vdW-DF2 (3%). In the 38 quickest of 64 cases that were repeated whole, r²SCAN+rVV10's values differed by a median 0.013 eV (1%). But three of those searches ended with another path or site, and had values up to fourfold, or 1.5 eV, apart.", "In 97 random steps of this kind, searched with one potential, a second search with twice the tries found a path more than 0.1 eV lower, or one with no barrier, in 16, where barriers averaged 0.9 eV. Three slower ones hadn't ended, and neither search can find a mechanism that wasn't among its routes.", "In our DFT code, a finer k-mesh moved barriers and reaction energies by under 0.01 eV on average (under 1%), and by 0.17 eV at most.", "Energies are electronic ones, extrapolated to no smearing, with no zero-point, thermal or entropy terms and no spin–orbit coupling. They hold for this slab and coverage, and the slab's size wasn't varied for this case."], "doubts": ["Some of these results are doubtful; see the notes after them."], "reacting_bonds": {"site_and_mechanism": "at an O atom bonded to two Hf, with the proton of a neighbour, an OH bonded to two Hf", "bonds_to_form": ["H112–N142", "Hf121–O106"], "bonds_to_break": ["O104–H112"], "bonds_free_to_break_or_stay": ["Hf121–N142"]}, "outcome": "One saddle was found on the path.", "values": [{"quantity": "barrier, for a later part of the step", "definition": "The energy of the saddle less that of the path's start.", "eV": null}, {"quantity": "saddle's energy from the gas, for a later part of the step", "definition": "The energy of the saddle less that of the reactants apart. It's negative where the saddle lies below the gas's level.", "eV": {"r²SCAN+rVV10": -1.47, "HSE06-D3(BJ)": -1.56, "rev-vdW-DF2": -1.03, "RPBE": 2.05}, "agreement": "The slab's 3 methods with dispersion agree on the sign, and span 0.53 eV, or 36% of r²SCAN+rVV10's value. RPBE, without dispersion, has the opposite sign to r²SCAN+rVV10."}, {"quantity": "reverse barrier, for a part of the step", "definition": "The energy of the saddle less that of the path's end.", "eV": {"r²SCAN+rVV10": 0.29, "HSE06-D3(BJ)": 0.27, "rev-vdW-DF2": 0.29, "RPBE": 0.37}, "agreement": "The slab's 3 methods with dispersion span 0.02 eV, or 7% of r²SCAN+rVV10's value.", "zero_point_term_to_add_eV": {"r²SCAN+rVV10": -0.13}}, {"quantity": "largest rise", "definition": "Each method's own largest rise from one state to a later one, between the reactants and the products, among the states that it calculated. In r²SCAN+rVV10 it's from the path's start to the saddle.", "eV": null}, {"quantity": "adsorption energy", "definition": "The energy of intermediate 1 less that of the reactants apart. It's negative where the gas binds. The value includes a change in the gas, in which Hf121–C122 and Hf121–C123 parted. Only places near the reacting sites were searched.", "eV": {"r²SCAN+rVV10": -1.5, "HSE06-D3(BJ)": -1.61, "rev-vdW-DF2": -1.05, "RPBE": 2.01}, "agreement": "The slab's 3 methods with dispersion agree on the sign, and span 0.56 eV, or 37% of r²SCAN+rVV10's value. RPBE, without dispersion, has the opposite sign to r²SCAN+rVV10."}, {"quantity": "reaction energy", "definition": "The energy of the products apart less that of the reactants apart. It's negative where the step releases energy. The surface after was relaxed from this path's end, and may not be in its lowest form.", "eV": {"r²SCAN+rVV10": -1.93, "HSE06-D3(BJ)": -2.05, "rev-vdW-DF2": -1.56, "RPBE": 0.63}, "agreement": "The slab's 3 methods with dispersion agree on the sign, and span 0.49 eV, or 25% of r²SCAN+rVV10's value. RPBE, without dispersion, has the opposite sign to r²SCAN+rVV10."}, {"quantity": "reaction energy to the lowest product found", "definition": "The same equation's energy, to the lowest product of a separate search over sites and conformers, which a learned potential proposed and DFT relaxed. No path to that product was calculated. This case's series take this value. Its route or site, before it relaxed: at an OH bonded to two Hf, with that group's own hydrogen. In it O101 is bonded to Hf95, Hf121 and Hf99.", "eV": {"r²SCAN+rVV10": -2.41, "HSE06-D3(BJ)": -2.49, "rev-vdW-DF2": -1.97, "RPBE": 0.52}, "agreement": "The slab's 3 methods with dispersion agree on the sign, and span 0.52 eV, or 22% of r²SCAN+rVV10's value. RPBE, without dispersion, has the opposite sign to r²SCAN+rVV10."}, {"quantity": "reaction energy before anything leaves", "definition": "The energy of the path's end less that of the reactants apart.", "eV": {"r²SCAN+rVV10": -1.76, "HSE06-D3(BJ)": -1.83, "rev-vdW-DF2": -1.32, "RPBE": 1.68}, "agreement": "The slab's 3 methods with dispersion agree on the sign, and span 0.51 eV, or 29% of r²SCAN+rVV10's value. RPBE, without dispersion, has the opposite sign to r²SCAN+rVV10."}, {"quantity": "desorption energy of what leaves", "definition": "The energy of the products apart less that of the path's end. It includes the surface's relaxation afterwards, and no barrier to it was searched for.", "eV": {"r²SCAN+rVV10": -0.17, "HSE06-D3(BJ)": -0.21, "rev-vdW-DF2": -0.24, "RPBE": -1.05}, "agreement": "The slab's 3 methods with dispersion agree on the sign, and span 0.07 eV, or 41% of r²SCAN+rVV10's value. RPBE, without dispersion, has the same sign as r²SCAN+rVV10.", "zero_point_term_to_add_eV": {"r²SCAN+rVV10": -0.09}}], "notes": ["Where two minima follow each other on the path, the saddle between them wasn't located. They can differ in conformation or in bonding.", "No rate is given, since the barrier or the vibrations that were calculated don't support one.", "HSE06-D3(BJ)'s exact exchange is on VASP's coarser grid (PRECFOCK = Fast). "], "states": {"about": "All of these are r²SCAN+rVV10's, unless a key names another method. An atom's number is its place in the cell, and a bonded neighbour is any atom within about 1.3 times the sum of the covalent radii, which at a saddle can be a mere contact. Energies count from the surface before the step, with any arriving gas far away. An imaginary wavenumber is from DFT's curvature along a direction that the optimiser's model gave, so its size is roughly a lower limit. Stiff vibrations are the harmonic ones above 1300 cm⁻¹, of the atoms around the reacting bonds alone. A slab's gap and edges are those of the whole thin slab at its k-points, surface states and underside included, so they aren't the material's own. Where a molecule has no bound empty level, its LUMO is a state of its box. The dipole is the whole cell's, and is positive where its positive end is on top. Bader's charges are from VASP's smooth valence density, in basins that critic2 found, and in tests lay up to 0.23 e from those of our DFT code (about 6% of Si's, and 10% of H's). Bader's charges are left out where their basins were doubtful, and on a slab with covalent bonds between like atoms, where their signs can mislead. Hirshfeld's are on another scale, and are usually several times smaller. ", "in_order": [{"state": "the surface before the step", "is": "a minimum", "lengths_Å": {"O104–H112": 0.98}, "stiff_vibrations_per_cm": [3441], "bonded_neighbours_Å": {"O104": "H112 0.98, Hf100 2.15, Hf96 2.18", "O106": "Hf99 1.96, Hf94 2.02", "H112": "O104 0.98"}, "bader_charges_e": {"O104": -1.35, "O106": -1.24, "H112": 0.66}, "hirshfeld_charges_e": {"O104": -0.36, "O106": -0.47, "H112": 0.1}, "gap_eV": {"r²SCAN+rVV10": 4.8, "HSE06-D3(BJ)": 5.94}, "band_edges_from_the_vacuum_eV": {"r²SCAN+rVV10": {"highest_filled": -7.11, "lowest_empty": -2.31}, "HSE06-D3(BJ)": {"highest_filled": -7.85, "lowest_empty": -1.92}}, "dipole_e_Å": -0.01}, {"state": "the arriving gas", "is": "a molecule of HfC₁₁H₂₃N₃", "lengths_Å": {"Hf121–N142": 2.05}, "bonded_neighbours_Å": {"Hf121": "N151 2.04, N133 2.04, N142 2.05, C125 2.51, C124 2.53, C126 2.54, C122 2.55, C123 2.56", "N142": "C141 1.45, C143 1.45, Hf121 2.05"}, "hirshfeld_charges_e": {"N142": -0.27}, "homo_lumo_gap_eV": {"r²SCAN+rVV10": 3.76, "HSE06-D3(BJ)": 4.57}}, {"state": "the adsorbed complex", "is": "a minimum off the path, the lowest that was found with the gas whole, which may lie at another site", "energy_eV": -1.28, "lengths_Å": {"Hf121–N142": 2.09, "H155–Hf99": 2.62, "N142–H118": 1.81}}, {"state": "the path's start", "is": "a minimum", "energy_eV": -1.91, "lengths_Å": {"H112–N142": 1.05, "Hf121–O106": 2.16, "O104–H112": 1.61, "Hf121–N142": 2.38}, "bonded_neighbours_Å": {"O104": "Hf96 1.98, Hf100 2.03", "O106": "Hf99 2.08, Hf94 2.14, Hf121 2.16", "H112": "N142 1.05", "Hf121": "O106 2.16, O115 2.38, N133 2.16, N151 2.21, N142 2.38, C125 2.57, C126 2.60, C124 2.65, C122 2.66, C123 2.69", "N142": "H112 1.05, C141 1.48, C143 1.48, Hf121 2.38"}, "hirshfeld_charges_e": {"O106": -0.46, "H112": 0.06, "N142": -0.14}, "gap_eV": {"r²SCAN+rVV10": 3.53, "HSE06-D3(BJ)": 4.49}, "dipole_e_Å": 0.5, "other_bonds_since_the_reactants": "Hf99–N151 and O115–Hf121 formed"}, {"state": "intermediate 1", "is": "a minimum", "energy_eV": -1.5, "lengths_Å": {"H112–N142": 1.65, "Hf121–O106": 2.12, "O104–H112": 1.03, "Hf121–N142": 2.1}, "bonded_neighbours_Å": {"O104": "H112 1.03, Hf96 2.10, Hf100 2.11", "O106": "Hf99 2.07, Hf94 2.08, Hf121 2.12", "H112": "O104 1.03", "Hf121": "N142 2.10, N133 2.12, N151 2.23, O106 2.12, O115 2.58, C125 2.39", "N142": "C141 1.45, C143 1.47, Hf121 2.10"}, "hirshfeld_charges_e": {"O104": -0.36, "O106": -0.46, "H112": 0.07, "N142": -0.21}, "gap_eV": {"r²SCAN+rVV10": 2.74, "HSE06-D3(BJ)": 3.51}, "dipole_e_Å": -0.14, "other_bonds_since_the_reactants": "Hf99–N151 and O115–Hf121 formed, and Hf121–C122 and Hf121–C123 parted"}, {"state": "the saddle", "is": "a saddle", "energy_eV": -1.47, "lengths_Å": {"H112–N142": 1.42, "Hf121–O106": 2.11, "O104–H112": 1.13, "Hf121–N142": 2.15}, "angles_deg": {"O104–H112–N142": 171, "Hf121–N142–H112": 94, "N142–Hf121–O106": 98}, "imaginary_wavenumber_per_cm": 286, "bonded_neighbours_Å": {"O104": "H112 1.13, Hf96 2.08, Hf100 2.09", "O106": "Hf99 2.07, Hf94 2.09, Hf121 2.11", "H112": "O104 1.13", "Hf121": "N133 2.11, N142 2.15, N151 2.23, O106 2.11, O115 2.48, C125 2.39", "N142": "C141 1.46, C143 1.47, Hf121 2.15"}, "hirshfeld_charges_e": {"O104": -0.38, "O106": -0.46, "H112": 0.06, "N142": -0.2}, "gap_eV": {"r²SCAN+rVV10": 2.87, "HSE06-D3(BJ)": 3.66}, "dipole_e_Å": -0.06, "other_bonds_since_the_reactants": "Hf99–N151 and O115–Hf121 formed, and Hf121–C122 and Hf121–C123 parted"}, {"state": "the path's end", "is": "a minimum", "energy_eV": -1.76, "lengths_Å": {"H112–N142": 1.05, "Hf121–O106": 2.1, "O104–H112": 1.64, "Hf121–N142": 2.32}, "bonded_neighbours_Å": {"O104": "Hf96 1.99, Hf100 2.03", "O106": "Hf99 2.08, Hf121 2.10, Hf94 2.13", "H112": "N142 1.05", "Hf121": "N133 2.09, N151 2.20, N142 2.32, O106 2.10, O115 2.34, C125 2.41, C124 2.82", "N142": "H112 1.05, C141 1.48, C143 1.48, Hf121 2.32"}, "hirshfeld_charges_e": {"O104": -0.45, "O106": -0.46, "H112": 0.06, "N142": -0.14}, "gap_eV": {"r²SCAN+rVV10": 3.17, "HSE06-D3(BJ)": 4.01}, "dipole_e_Å": 0.16, "other_bonds_since_the_reactants": "Hf99–N151 and O115–Hf121 formed, and Hf121–C122 and Hf121–C123 parted"}, {"state": "the surface after the step", "is": "a minimum", "lengths_Å": {"Hf121–O106": 2.05}, "bonded_neighbours_Å": {"O104": "Hf100 2.09, Hf96 2.14, Hf121 2.34", "O106": "Hf99 2.03, Hf121 2.05, Hf94 2.05", "Hf121": "O106 2.05, O115 2.22, O104 2.34, N133 2.15, N151 2.33, C122 2.53, C126 2.56, C125 2.56, C123 2.56, C124 2.58, C134 2.78"}, "hirshfeld_charges_e": {"O104": -0.48, "O106": -0.46}, "gap_eV": {"r²SCAN+rVV10": 2.91, "HSE06-D3(BJ)": 3.88}, "band_edges_from_the_vacuum_eV": {"r²SCAN+rVV10": {"highest_filled": -4.8, "lowest_empty": -1.9}, "HSE06-D3(BJ)": {"highest_filled": -5.37, "lowest_empty": -1.49}}, "dipole_e_Å": 0.24, "other_bonds_since_the_reactants": "Hf99–N151, O104–Hf121 and O115–Hf121 formed"}, {"state": "the leaving gas", "is": "a molecule of C₂H₇N", "lengths_Å": {"H112–N142": 1.01}, "bonded_neighbours_Å": {"H112": "N142 1.01", "N142": "H112 1.01, C141 1.45, C143 1.45"}, "bader_charges_e": {"H112": 0.4, "N142": -1.14}, "hirshfeld_charges_e": {"H112": 0.1, "N142": -0.17}, "homo_lumo_gap_eV": {"r²SCAN+rVV10": 5.13, "HSE06-D3(BJ)": 5.61}}]}, "structures": {"about": "Positions in Å of the reacting groups and the atoms that hold them, with the vacuum along +z. The slab is periodic in its plane, so two bonded atoms may be printed a cell apart. The minima and saddles are r²SCAN+rVV10's.", "the path's start": "Hf94 1.67 7.96 15.51; Hf96 1.59 2.85 15.51; Hf99 3.79 5.48 15.99; Hf100 -1.27 5.36 15.67; O104 0.42 4.33 16.13; O106 2.27 6.51 16.96; H112 0.50 4.71 17.69; O115 2.90 4.08 17.41; Hf121 2.58 5.84 18.98; C122 1.71 4.96 21.34; C123 2.59 3.95 20.89; C124 3.88 4.49 20.85; C125 3.81 5.85 21.24; C126 2.46 6.13 21.57; H127 0.65 4.86 21.51; H128 2.34 2.93 20.66; H129 4.77 3.93 20.60; H130 4.65 6.53 21.34; H131 2.07 7.06 21.93; C132 2.72 8.85 20.29; N133 2.14 7.93 19.33; C134 0.78 8.38 19.06; H135 2.85 9.85 19.83; H136 2.07 9.00 21.17; H137 3.69 8.52 20.64; H138 0.35 7.84 18.21; H139 0.11 8.23 19.93; H140 0.75 9.45 18.82; C141 0.35 3.30 19.09; N142 0.50 4.73 18.74; C143 -0.70 5.47 19.19; H144 1.20 2.73 18.71; H145 0.25 3.17 20.16; H146 -0.57 2.90 18.64; H147 -0.97 6.25 18.47; H148 -1.56 4.81 19.27; H149 -0.53 5.95 20.16; C150 5.71 5.13 18.71; N151 4.64 6.00 18.20; C152 5.13 7.37 18.42; H153 5.92 5.35 19.77; H154 5.47 4.07 18.61; H155 6.64 5.32 18.18; H156 6.18 7.45 18.10; H157 5.14 7.63 19.49; H158 4.55 8.10 17.88", "the saddle": "Hf94 1.65 7.96 15.47; Hf96 1.62 2.83 15.55; Hf99 3.79 5.46 15.94; Hf100 -1.33 5.37 15.73; O104 0.37 4.31 16.30; O106 2.22 6.47 16.83; H112 0.52 4.50 17.40; O115 2.82 3.96 17.21; Hf121 2.36 5.78 18.83; C122 1.46 4.49 22.05; C123 2.24 3.44 21.52; C124 3.34 3.99 20.87; C125 3.27 5.42 21.01; C126 2.08 5.70 21.75; H127 0.53 4.38 22.59; H128 2.01 2.39 21.60; H129 4.17 3.42 20.47; H130 4.13 6.08 20.97; H131 1.74 6.68 22.06; C132 2.43 8.58 20.40; N133 1.87 7.77 19.33; C134 0.57 8.33 18.99; H135 2.67 9.60 20.04; H136 1.73 8.70 21.24; H137 3.35 8.15 20.80; H138 0.16 7.83 18.10; H139 -0.16 8.21 19.80; H140 0.64 9.40 18.76; C141 0.53 3.10 19.03; N142 0.60 4.54 18.82; C143 -0.61 5.15 19.39; H144 1.46 2.60 18.78; H145 0.30 2.87 20.08; H146 -0.27 2.64 18.41; H147 -0.67 6.22 19.15; H148 -1.51 4.68 18.99; H149 -0.62 5.05 20.48; C150 5.45 4.90 18.77; N151 4.49 5.84 18.18; C152 5.01 7.19 18.48; H153 5.51 5.02 19.86; H154 5.19 3.86 18.56; H155 6.46 5.08 18.38; H156 6.07 7.24 18.24; H157 4.93 7.43 19.55; H158 4.49 7.95 17.91", "the path's end": "Hf94 1.65 7.96 15.48; Hf96 1.58 2.87 15.54; Hf99 3.80 5.47 15.94; Hf100 -1.29 5.35 15.71; O104 0.38 4.31 16.20; O106 2.24 6.47 16.88; H112 0.41 4.51 17.83; O115 2.84 4.00 17.29; Hf121 2.46 5.73 18.83; C122 1.62 4.37 22.00; C123 2.42 3.38 21.40; C124 3.52 3.99 20.79; C125 3.42 5.41 21.02; C126 2.22 5.61 21.78; H127 0.69 4.21 22.54; H128 2.22 2.32 21.40; H129 4.35 3.47 20.36; H130 4.25 6.10 20.98; H131 1.86 6.56 22.15; C132 2.33 8.48 20.47; N133 1.82 7.64 19.40; C134 0.55 8.19 18.95; H135 2.53 9.50 20.10; H136 1.60 8.58 21.29; H137 3.25 8.09 20.90; H138 0.19 7.66 18.06; H139 -0.23 8.10 19.73; H140 0.63 9.25 18.70; C141 0.48 3.00 19.13; N142 0.52 4.46 18.88; C143 -0.67 5.09 19.50; H144 1.39 2.52 18.78; H145 0.35 2.82 20.19; H146 -0.38 2.55 18.60; H147 -0.87 6.06 19.05; H148 -1.56 4.46 19.34; H149 -0.50 5.22 20.57; C150 5.57 5.00 18.76; N151 4.55 5.90 18.20; C152 5.03 7.27 18.48; H153 5.66 5.12 19.84; H154 5.34 3.95 18.54; H155 6.55 5.22 18.33; H156 6.10 7.35 18.23; H157 4.95 7.53 19.55; H158 4.50 8.01 17.89"}, "notes_on_the_results": {"doubts": ["Intermediate 1 lies 0.42 eV above the path's start. No path up to it was converged, so a higher saddle may lie there.", "At the path's start O104–H112 parted already. No saddle was located for that, and one may lie higher.", "What leaves is still bonded at the path's end (Hf121–N142), yet its leaving costs little or nothing. The surface's rearrangement afterwards probably hides that cost, so the desorption energy and the largest rise may be far too low.", "Another proposed path, which might be lower, came to nothing in DFT. The path has a hump, at which no saddle was found.", "One of the potential's lowest adsorbed complexes reacted as DFT relaxed it, by this step or another, so there may be a way with no barrier, or a deeper well before the saddle.", "In the saddle the molecule comes within 2.3 Å of its periodic image, so the values are those of a crowded layer.", "The barrier counts from the path's start, in which a bond has already changed, and which lies 0.42 eV below the whole adsorbed gas."]}, "run_times": ["search for the step's paths with the learned potential PET-MAD and D3(BJ), 2 runs (158 atoms): 7,977 to 9,479 s each on 16 vCPUs (AMD EPYC).", "first guesses at the step's saddles with the learned potential PET-MAD and D3(BJ), 2 runs (158 atoms): 853 to 1,131 s each on 16 vCPUs (AMD EPYC).", "searches for saddles and their ends with a learned potential, and not DFT, 6 runs (158 atoms): 14 to 381 s each on one shared H100.", "turning groups about their bonds, with no energies, 2 runs: 3 to 5 s each on 4 vCPUs (AMD EPYC, Intel Xeon).", "relaxations with a learned potential, and not DFT, 3 runs (148 to 158 atoms): 27 to 81 s each on one shared H100.", "checks of the proposed structures with the learned potential PET-MAD and D3(BJ), 3 runs (158 atoms): 163 to 593 s each on 8 vCPUs (AMD EPYC, Intel Xeon).", "r²SCAN+rVV10 relaxation in VASP, with the learned potential PET-MAD choosing the steps, 14 runs (120 to 158 atoms): 647 to 4,375 s each on 32 vCPUs (AMD EPYC, Intel Xeon).", "r²SCAN+rVV10 single point in VASP, after a rough start in RPBE, 19 runs (120 to 158 atoms): 302 to 1,432 s each on 32 vCPUs (AMD EPYC, Intel Xeon).", "r²SCAN+rVV10 relaxation of a molecule in VASP, with the learned potential PET-MAD choosing the steps, 4 runs (10 to 38 atoms): 133 to 2,849 s each on 8 vCPUs (AMD EPYC, Intel Xeon).", "r²SCAN+rVV10 single point of a molecule in VASP, after a rough start in RPBE, 5 runs (10 to 38 atoms): 124 to 1,393 s each on 8 vCPUs (AMD EPYC, Intel Xeon).", "r²SCAN+rVV10 search for saddles and their ends in VASP, with the learned potential PET-MAD choosing the steps, 4 runs (158 atoms): 3,144 to 86,613 s each on 32 vCPUs (AMD EPYC, Intel Xeon).", "search for the lowest product with the learned potential PET-MAD and D3(BJ) (158 atoms): 810 s on 16 vCPUs (AMD EPYC).", "relaxations with the learned potential PET-MAD and D3(BJ) (148 atoms): 378 s on 16 vCPUs (Intel Xeon).", "rev-vdW-DF2 single point in VASP, after a rough start in RPBE, 9 runs (120 to 158 atoms): 366 to 1,806 s each on 16 vCPUs (AMD EPYC, Intel Xeon).", "RPBE single point in VASP, after a rough start in RPBE, 9 runs (120 to 158 atoms): 177 to 1,202 s each on 16 vCPUs (AMD EPYC, Intel Xeon).", "HSE06-D3(BJ) single point in VASP, after a rough start in RPBE, 9 runs (120 to 158 atoms): 1,465 to 4,467 s each on 32 vCPUs (AMD EPYC, Intel Xeon).", "rev-vdW-DF2 single point of a molecule in VASP, after a rough start in RPBE, 3 runs (10 to 38 atoms): 44 to 1,259 s each on 8 vCPUs (AMD EPYC, Intel Xeon).", "RPBE single point of a molecule in VASP, after a rough start in RPBE, 3 runs (10 to 38 atoms): 24 to 496 s each on 8 vCPUs (AMD EPYC, Intel Xeon).", "HSE06-D3(BJ) single point of a molecule in VASP, after a rough start in RPBE, 3 runs (10 to 38 atoms): 42 to 161 s each on 8 vCPUs (AMD EPYC, Intel Xeon).", "r²SCAN+rVV10 force constants by finite differences in VASP, 9 runs (120 to 158 atoms): 3,084 to 19,807 s each on 32 vCPUs (AMD EPYC, Intel Xeon).", "r²SCAN+rVV10 force constants by finite differences in VASP, 4 runs (10 to 38 atoms): 1,768 to 13,114 s each on 8 vCPUs (AMD EPYC, Intel Xeon).", "r²SCAN+rVV10 relaxation in VASP, by a preconditioned L-BFGS (148 atoms): 5,339 s on 32 vCPUs (Intel Xeon).", "r²SCAN+rVV10 relaxation of a molecule in VASP, by a preconditioned L-BFGS (10 atoms): 236 s on 8 vCPUs (AMD EPYC)."]}